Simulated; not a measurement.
{"material": "RuAl(110) on Mo₂C(101) (ζ-Fe₂N structure)", "family": "metal films on conducting carbides and nitrides", "design": {"metal": "RuAl(110)", "substrate": "Mo2C(101)"}, "interface": "RuAl(110) on Mo₂C(101) (ζ-Fe₂N structure)", "metal_structure": "caesium chloride", "model": "A clean film on a clean face, at 0 K. It is strained to a common cell with at least six of its atoms to a layer, and never to a smaller one or a multiple of that, even where the two lattices match, so it usually meets the face at many different sites. The work of adhesion is the work to part them, or twice the metal's surface energy if that is less. The contact angle follows from it by the Young–Dupré equation.", "method": "r²SCAN+rVV10 with PAW, in the DFT code. The learned potential PET-MAD searched for the face's reconstruction and the film's placing, and DFT relaxed the lowest that it found, with the ceramic's lower half held and the film's outer layers rigid. There is no dipole correction. The search had left different reconstructions on the slab's top and its underside, and the film was laid on each. The first is the top's, and the second is the underside's, copied to the top. The work is counted from the more stable interface, which is the first, to the lower of the two bare slabs and of the two free films. The structures, the distances and the work before the sides relax are that interface's. The ceramic's surface energy is that of a slab with the lower of those two reconstructions on both sides, by r²SCAN+rVV10, with its own PAW datasets and a smooth cutoff centred on 450 eV. Each material's crystal, the ceramic's surface energy and the metal's were calculated once beforehand, and aren't among this design's timed runs. The crystals are from the DFT code, and a surface energy whose method isn't given above is from the DFT code.", "check_against_measurements": {"summary": "The work of adhesion was compared with published wetting, mostly read at second hand (Samsonov 1980, Xiao 1996, Nicholas 1998, Frage 2002, and others). Nearly all is of liquid drops, whose works were divided by 0.78, the median ratio of the liquids' measured tensions to the calculated surface energies. Only six pairs on these crystals were scored, too few for a verdict. Changes between Ag, Cu, Co and Ni on TiN were 0.89 J/m² off, against 1.68 for predicting none. The one change of substrate was 2.7 J/m² off, against a single doubtful angle for Co on ZrN, so the least change is supported only for a change of metal. On TiN and TiC, Ag, Cu, Co and Sn came out 0.5 to 1.2 J/m² too high. Pairs that reacted in the laboratory or were disputed were left out, though some are allowed here, such as Co on TiC. The angle was not scored, and the height is unchecked. Those six are all on the rock salt structure. Two that were found later, Cu on Mo₂C and Ag on Ti₂SnC, were missed by 0.1 and 0.2 J/m². The second was calculated to wet fully, so its value is just twice silver's surface energy. The other structures are unchecked, as are films of Sb, Bi and compounds.", "properties": {"work of adhesion": {"bar": "missed, with an error in a change of 1.30 J/m² where at most 0.45 was allowed, on 4 independent changes where 8 were needed", "least_change_taken_as_resolved": "1.5 J/m²"}}}, "warnings": ["The film is perfectly ordered, and none of its elements is let gather at a face. Its contact angle is only formal."], "caution": "Some of these results are doubtful; see the notes after them.", "work_of_adhesion_J_per_m2": 4.06, "work_to_part_J_per_m2": 4.06, "work_to_part_before_sides_relax_J_per_m2": 5.41, "work_to_part_by_PET_MAD_J_per_m2": null, "given_back_as_sides_relax_J_per_m2": null, "contact_angle_degrees": 60, "metal_surface_energy_J_per_m2": 2.7, "ceramic_surface_energy_mean_of_both_faces_J_per_m2": 3.02, "first_layer_above_highest_ceramic_atom_angstrom": 1.71, "first_layer_to_nearest_ceramic_atom": {"Al–Mo": {"least_angstrom": 2.44, "mean_angstrom": 2.65, "film_atoms": 10, "film_atoms_near_the_least": 9, "near_means_within_angstrom": 0.35}, "Al–C": {"least_angstrom": 2.15, "mean_angstrom": 2.98, "film_atoms": 10, "film_atoms_near_the_least": 2, "near_means_within_angstrom": 0.35}, "Ru–Mo": {"least_angstrom": 2.52, "mean_angstrom": 2.74, "film_atoms": 10, "film_atoms_near_the_least": 8, "near_means_within_angstrom": 0.35}, "Ru–C": {"least_angstrom": 2.03, "mean_angstrom": 2.58, "film_atoms": 10, "film_atoms_near_the_least": 6, "near_means_within_angstrom": 0.35}}, "in_the_top_angstrom_of_a_cell_of_the_bare_face": "2 C and 4 Mo, for the reconstruction under the film", "area_angstrom2": 127.2, "film_principal_strains": [0.0144, 0.0004], "angle_as_laid_between_film_shortest_in_plane_bond_and_face_shortest_repeat_degrees": 54.4, "k_mesh": [4, 1, 1], "crystals": ["Mo₂C is indexed in Pbcn, with a = 4.718 Å, b = 6.040 Å, c = 5.197 Å, as DFT relaxed it. It started from the Materials Project's entry mp-1552, which PET-MAD relaxed first.", "RuAl is indexed in Pm-3m, with a = 2.977 Å, as DFT relaxed it. It started from the Crystallography Open Database's entry 1527371, which PET-MAD relaxed first."], "structure_relaxed_by_PET_MAD": {"cell_angstrom": [[0.0, 6.04, 0.0], [-21.059, 0.0, 0.0], [0.0, 0.0, 28.411]], "elements": ["Mo", "Mo", "Mo", "Mo", "Mo", "Mo", "C", "C", "C", "C", "C", "C", "Mo", "Mo", "Mo", "Mo", "Mo", "Mo", "Mo", "Mo", "Mo", "Mo", "Mo", "Mo", "C", "C", "C", "C", "C", "C", "Mo", "Mo", "Mo", "Mo", "Mo", "Mo", "Mo", "Mo", "Mo", "Mo", "Mo", "Mo", "C", "C", "C", "C", "C", "C", "Mo", "Mo", "Mo", "Mo", "Mo", "Mo", "Mo", "Mo", "Mo", "Mo", "Mo", "Mo", "C", "C", "C", "C", "C", "C", "Mo", "Mo", "Mo", "Mo", "Mo", "Mo", "Mo", "Mo", "Mo", "Mo", "Mo", "Mo", "C", "C", "C", "C", "C", "C", "Mo", "Mo", "Mo", "Mo", "Mo", "Mo", "Mo", "Mo", "Mo", "Mo", "Mo", "Mo", "C", "C", "C", "C", "C", "C", "Mo", "Mo", "Mo", "Mo", "Mo", "Mo", "Al", "Al", "Al", "Al", "Al", "Al", "Al", "Al", "Al", "Al", "Ru", "Ru", "Ru", "Ru", "Ru", "Ru", "Ru", "Ru", "Ru", "Ru", "Al", "Al", "Al", "Al", "Al", "Al", "Al", "Al", "Al", "Al", "Ru", "Ru", "Ru", "Ru", "Ru", "Ru", "Ru", "Ru", "Ru", "Ru", "Al", "Al", "Al", "Al", "Al", "Al", "Al", "Al", "Al", "Al", "Ru", "Ru", "Ru", "Ru", "Ru", "Ru", "Ru", "Ru", "Ru", "Ru", "Al", "Al", "Al", "Al", "Al", "Al", "Al", "Al", "Al", "Al", "Ru", "Ru", "Ru", "Ru", "Ru", "Ru", "Ru", "Ru", "Ru", "Ru"], "positions_angstrom": [[-6.094, 3.778, 5.5], [-13.114, 3.778, 5.5], [-20.134, 3.778, 5.5], [-6.236, 0.759, 5.655], [-13.255, 0.759, 5.655], [-20.275, 0.759, 5.655], [-1.283, 0.702, 5.688], [-8.303, 0.702, 5.688], [-15.323, 0.702, 5.688], [-4.729, 2.273, 5.515], [-11.748, 2.273, 5.515], [-18.768, 2.273, 5.515], [-3.352, 0.756, 6.053], [-10.371, 0.756, 6.053], [-17.391, 0.756, 6.053], [-3.399, 3.776, 6.266], [-10.419, 3.776, 6.266], [-17.439, 3.776, 6.266], [-1.224, 2.31, 7.119], [-8.244, 2.31, 7.119], [-15.264, 2.31, 7.119], [-1.192, 5.34, 7.238], [-8.212, 5.34, 7.238], [-15.232, 5.34, 7.238], [-4.725, 5.299, 5.513], [-11.745, 5.299, 5.513], [-18.765, 5.299, 5.513], [-6.771, 3.784, 7.381], [-13.79, 3.784, 7.381], [-20.81, 3.784, 7.381], [-5.303, 5.31, 7.677], [-12.323, 5.31, 7.677], [-19.343, 5.31, 7.677], [-5.309, 2.242, 7.677], [-12.329, 2.242, 7.677], [-19.348, 2.242, 7.677], [-3.107, 3.813, 8.815], [-10.127, 3.813, 8.815], [-17.147, 3.813, 8.815], [-3.076, 0.716, 8.804], [-10.096, 0.716, 8.804], [-17.116, 0.716, 8.804], [-5.149, 0.739, 9.147], [-12.168, 0.739, 9.147], [-19.188, 0.739, 9.147], [-1.639, 2.281, 9.147], [-8.659, 2.281, 9.147], [-15.678, 2.281, 9.147], [-0.207, 0.736, 9.407], [-7.227, 0.736, 9.407], [-14.247, 0.736, 9.407], [-0.174, 3.756, 9.443], [-7.194, 3.756, 9.443], [-14.213, 3.756, 9.443], [-4.972, 2.287, 10.588], [-12.042, 2.308, 10.551], [-18.998, 2.294, 10.596], [-4.961, 5.312, 10.633], [-12.003, 5.328, 10.628], [-19.011, 5.316, 10.648], [-0.063, 5.294, 10.878], [-7.061, 5.288, 10.864], [-14.1, 5.294, 10.899], [-3.55, 3.779, 10.928], [-10.59, 3.776, 10.898], [-17.585, 3.795, 10.959], [-2.14, 5.296, 11.246], [-9.143, 5.292, 11.126], [-16.173, 5.307, 11.232], [-2.134, 2.263, 11.204], [-9.124, 2.283, 11.161], [-16.14, 2.284, 11.201], [-6.979, 3.746, 12.281], [-13.95, 3.758, 12.344], [-20.973, 3.748, 12.3], [-6.941, 0.725, 12.347], [-13.935, 0.74, 12.396], [-20.979, 0.738, 12.378], [-1.98, 0.752, 12.766], [-9.01, 0.746, 12.593], [-15.993, 0.771, 12.702], [-5.49, 2.272, 12.574], [-12.477, 2.265, 12.577], [-19.46, 2.277, 12.576], [-4.069, 0.744, 12.975], [-11.081, 0.697, 12.809], [-18.068, 0.74, 13.032], [-4.019, 3.746, 13.02], [-10.981, 3.7, 12.935], [-17.956, 3.764, 13.073], [-1.851, 2.346, 14.128], [-8.857, 2.265, 14.061], [-15.799, 2.321, 14.11], [-1.901, 5.224, 14.19], [-8.921, 5.306, 14.082], [-15.855, 5.173, 14.064], [-4.022, 5.294, 14.556], [-10.887, 5.283, 14.347], [-17.851, 5.295, 14.832], [-0.351, 3.782, 14.397], [-7.515, 3.777, 14.379], [-14.333, 3.8, 14.536], [-6.106, 5.326, 14.46], [-12.849, 5.338, 14.561], [-19.955, 5.309, 14.365], [-6.092, 2.268, 14.505], [-12.888, 2.31, 14.616], [-20.094, 2.171, 14.499], [-35.906, 8.324, 16.68], [-31.495, 8.343, 16.518], [-27.212, 8.298, 16.957], [-23.205, 8.295, 16.759], [-40.017, 8.35, 16.816], [-35.902, 11.364, 16.661], [-31.524, 11.361, 16.479], [-27.262, 11.396, 16.928], [-23.165, 11.379, 16.822], [-40.073, 11.35, 16.779], [-38.05, 9.873, 16.221], [-33.72, 9.816, 16.687], [-29.222, 9.833, 16.354], [-25.147, 9.88, 16.017], [-21.167, 9.848, 16.441], [-38.001, 6.806, 16.152], [-33.75, 6.827, 16.646], [-29.313, 6.841, 16.281], [-25.174, 6.754, 16.004], [-21.07, 6.8, 16.43], [-37.928, 8.335, 18.671], [-33.691, 8.33, 18.795], [-29.488, 8.328, 18.655], [-25.23, 8.345, 18.756], [-21.072, 8.322, 18.698], [-37.929, 11.349, 18.654], [-33.693, 11.356, 18.794], [-29.491, 11.358, 18.65], [-25.232, 11.341, 18.717], [-21.073, 11.357, 18.72], [-35.848, 9.845, 18.661], [-31.556, 9.85, 18.596], [-27.342, 9.848, 18.774], [-23.179, 9.834, 18.711], [-40.025, 9.85, 18.729], [-35.854, 6.821, 18.668], [-31.561, 6.817, 18.588], [-27.342, 6.82, 18.802], [-23.191, 6.83, 18.724], [-40.014, 6.817, 18.717], [-35.802, 8.332, 20.806], [-31.59, 8.332, 20.806], [-27.378, 8.332, 20.806], [-23.166, 8.332, 20.806], [-40.014, 8.332, 20.806], [-35.802, 11.352, 20.806], [-31.59, 11.352, 20.806], [-27.378, 11.352, 20.806], [-23.166, 11.352, 20.806], [-40.014, 11.352, 20.806], [-37.908, 9.842, 20.806], [-33.696, 9.842, 20.806], [-29.484, 9.842, 20.806], [-25.272, 9.842, 20.806], [-21.06, 9.842, 20.806], [-37.908, 6.822, 20.806], [-33.696, 6.822, 20.806], [-29.484, 6.822, 20.806], [-25.272, 6.822, 20.806], [-21.06, 6.822, 20.806], [-37.908, 8.332, 22.911], [-33.696, 8.332, 22.911], [-29.484, 8.332, 22.911], [-25.272, 8.332, 22.911], [-21.06, 8.332, 22.911], [-37.908, 11.352, 22.911], [-33.696, 11.352, 22.911], [-29.484, 11.352, 22.911], [-25.272, 11.352, 22.911], [-21.06, 11.352, 22.911], [-35.802, 9.842, 22.911], [-31.59, 9.842, 22.911], [-27.378, 9.842, 22.911], [-23.166, 9.842, 22.911], [-40.014, 9.842, 22.911], [-35.802, 6.822, 22.911], [-31.59, 6.822, 22.911], [-27.378, 6.822, 22.911], [-23.166, 6.822, 22.911], [-40.014, 6.822, 22.911]]}, "structure_relaxed_by_DFT": {"cell_angstrom": [[0.0, 6.04, 0.0], [-21.059, 0.0, 0.0], [0.0, 0.0, 28.411]], "elements": ["Mo", "Mo", "Mo", "Mo", "Mo", "Mo", "C", "C", "C", "C", "C", "C", "Mo", "Mo", "Mo", "Mo", "Mo", "Mo", "Mo", "Mo", "Mo", "Mo", "Mo", "Mo", "C", "C", "C", "C", "C", "C", "Mo", "Mo", "Mo", "Mo", "Mo", "Mo", "Mo", "Mo", "Mo", "Mo", "Mo", "Mo", "C", "C", "C", "C", "C", "C", "Mo", "Mo", "Mo", "Mo", "Mo", "Mo", "Mo", "Mo", "Mo", "Mo", "Mo", "Mo", "C", "C", "C", "C", "C", "C", "Mo", "Mo", "Mo", "Mo", "Mo", "Mo", "Mo", "Mo", "Mo", "Mo", "Mo", "Mo", "C", "C", "C", "C", "C", "C", "Mo", "Mo", "Mo", "Mo", "Mo", "Mo", "Mo", "Mo", "Mo", "Mo", "Mo", "Mo", "C", "C", "C", "C", "C", "C", "Mo", "Mo", "Mo", "Mo", "Mo", "Mo", "Al", "Al", "Al", "Al", "Al", "Al", "Al", "Al", "Al", "Al", "Ru", "Ru", "Ru", "Ru", "Ru", "Ru", "Ru", "Ru", "Ru", "Ru", "Al", "Al", "Al", "Al", "Al", "Al", "Al", "Al", "Al", "Al", "Ru", "Ru", "Ru", "Ru", "Ru", "Ru", "Ru", "Ru", "Ru", "Ru", "Al", "Al", "Al", "Al", "Al", "Al", "Al", "Al", "Al", "Al", "Ru", "Ru", "Ru", "Ru", "Ru", "Ru", "Ru", "Ru", "Ru", "Ru", "Al", "Al", "Al", "Al", "Al", "Al", "Al", "Al", "Al", "Al", "Ru", "Ru", "Ru", "Ru", "Ru", "Ru", "Ru", "Ru", "Ru", "Ru"], "positions_angstrom": [[-6.094, 3.778, 5.5], [-13.114, 3.778, 5.5], [-20.134, 3.778, 5.5], [-6.236, 0.759, 5.655], [-13.255, 0.759, 5.655], [-20.275, 0.759, 5.655], [-1.283, 0.702, 5.688], [-8.303, 0.702, 5.688], [-15.323, 0.702, 5.688], [-4.729, 2.273, 5.515], [-11.748, 2.273, 5.515], [-18.768, 2.273, 5.515], [-3.352, 0.756, 6.053], [-10.371, 0.756, 6.053], [-17.391, 0.756, 6.053], [-3.399, 3.776, 6.266], [-10.419, 3.776, 6.266], [-17.439, 3.776, 6.266], [-1.224, 2.31, 7.119], [-8.244, 2.31, 7.119], [-15.264, 2.31, 7.119], [-1.192, 5.34, 7.238], [-8.212, 5.34, 7.238], [-15.232, 5.34, 7.238], [-4.725, 5.299, 5.513], [-11.745, 5.299, 5.513], [-18.765, 5.299, 5.513], [-6.771, 3.784, 7.381], [-13.79, 3.784, 7.381], [-20.81, 3.784, 7.381], [-5.303, 5.31, 7.677], [-12.323, 5.31, 7.677], [-19.343, 5.31, 7.677], [-5.309, 2.242, 7.677], [-12.329, 2.242, 7.677], [-19.348, 2.242, 7.677], [-3.107, 3.813, 8.815], [-10.127, 3.813, 8.815], [-17.147, 3.813, 8.815], [-3.076, 0.716, 8.804], [-10.096, 0.716, 8.804], [-17.116, 0.716, 8.804], [-5.149, 0.739, 9.147], [-12.168, 0.739, 9.147], [-19.188, 0.739, 9.147], [-1.639, 2.281, 9.147], [-8.659, 2.281, 9.147], [-15.678, 2.281, 9.147], [-0.207, 0.736, 9.407], [-7.227, 0.736, 9.407], [-14.247, 0.736, 9.407], [-0.174, 3.756, 9.443], [-7.194, 3.756, 9.443], [-14.213, 3.756, 9.443], [-4.995, 2.306, 10.581], [-12.054, 2.326, 10.545], [-19.012, 2.316, 10.581], [-4.973, 5.329, 10.648], [-12.015, 5.321, 10.626], [-19.018, 5.338, 10.672], [-0.066, 5.295, 10.873], [-7.068, 5.294, 10.856], [-14.107, 5.292, 10.892], [-3.568, 3.781, 10.942], [-10.595, 3.778, 10.904], [-17.589, 3.793, 10.97], [-2.156, 5.308, 11.208], [-9.155, 5.3, 11.121], [-16.178, 5.318, 11.185], [-2.152, 2.252, 11.199], [-9.14, 2.271, 11.153], [-16.136, 2.27, 11.199], [-7.004, 3.759, 12.276], [-13.97, 3.758, 12.341], [-21.008, 3.736, 12.282], [-6.959, 0.738, 12.322], [-13.942, 0.738, 12.366], [-21.01, 0.744, 12.354], [-1.997, 0.744, 12.744], [-9.027, 0.752, 12.588], [-16.012, 0.757, 12.676], [-5.522, 2.291, 12.556], [-12.501, 2.273, 12.56], [-19.503, 2.282, 12.556], [-4.079, 0.763, 12.961], [-11.096, 0.685, 12.78], [-18.092, 0.738, 12.977], [-4.04, 3.728, 13.028], [-10.997, 3.698, 12.934], [-17.962, 3.738, 13.09], [-1.861, 2.37, 14.082], [-8.893, 2.291, 14.028], [-15.83, 2.342, 14.087], [-1.885, 5.231, 14.155], [-8.928, 5.334, 14.081], [-15.84, 5.19, 14.061], [-4.008, 5.29, 14.554], [-10.893, 5.31, 14.336], [-17.856, 5.302, 14.786], [-0.343, 3.804, 14.386], [-7.512, 3.787, 14.372], [-14.324, 3.799, 14.565], [-6.097, 5.348, 14.409], [-12.87, 5.371, 14.524], [-19.935, 5.311, 14.316], [-6.13, 2.232, 14.492], [-12.881, 2.307, 14.614], [-20.119, 2.148, 14.493], [-35.898, 8.325, 16.628], [-31.46, 8.347, 16.455], [-27.179, 8.305, 16.931], [-23.194, 8.282, 16.726], [-40.004, 8.376, 16.78], [-35.886, 11.367, 16.618], [-31.478, 11.356, 16.436], [-27.242, 11.412, 16.885], [-23.155, 11.4, 16.785], [-40.058, 11.348, 16.73], [-38.017, 9.873, 16.187], [-33.693, 9.829, 16.654], [-29.192, 9.84, 16.317], [-25.123, 9.885, 16.03], [-21.18, 9.853, 16.402], [-37.976, 6.826, 16.136], [-33.727, 6.823, 16.633], [-29.287, 6.842, 16.259], [-25.178, 6.761, 15.993], [-21.039, 6.804, 16.389], [-37.923, 8.336, 18.63], [-33.683, 8.346, 18.755], [-29.462, 8.336, 18.618], [-25.206, 8.356, 18.716], [-21.058, 8.328, 18.647], [-37.921, 11.362, 18.62], [-33.684, 11.348, 18.761], [-29.465, 11.364, 18.621], [-25.208, 11.34, 18.681], [-21.062, 11.361, 18.679], [-35.839, 9.85, 18.609], [-31.553, 9.854, 18.538], [-27.322, 9.858, 18.725], [-23.157, 9.837, 18.661], [-40.018, 9.861, 18.685], [-35.832, 6.827, 18.621], [-31.551, 6.826, 18.527], [-27.316, 6.825, 18.757], [-23.17, 6.834, 18.687], [-40.01, 6.822, 18.664], [-35.789, 8.339, 20.75], [-31.577, 8.339, 20.75], [-27.366, 8.339, 20.75], [-23.154, 8.339, 20.75], [-40.001, 8.339, 20.75], [-35.789, 11.359, 20.75], [-31.577, 11.359, 20.75], [-27.366, 11.359, 20.75], [-23.154, 11.359, 20.75], [-40.001, 11.359, 20.75], [-37.895, 9.849, 20.75], [-33.683, 9.849, 20.75], [-29.471, 9.849, 20.75], [-25.26, 9.849, 20.75], [-21.048, 9.849, 20.75], [-37.895, 6.829, 20.75], [-33.683, 6.829, 20.75], [-29.471, 6.829, 20.75], [-25.26, 6.829, 20.75], [-21.048, 6.829, 20.75], [-37.895, 8.339, 22.855], [-33.683, 8.339, 22.855], [-29.471, 8.339, 22.855], [-25.26, 8.339, 22.855], [-21.048, 8.339, 22.855], [-37.895, 11.359, 22.855], [-33.683, 11.359, 22.855], [-29.471, 11.359, 22.855], [-25.26, 11.359, 22.855], [-21.048, 11.359, 22.855], [-35.789, 9.849, 22.855], [-31.577, 9.849, 22.855], [-27.366, 9.849, 22.855], [-23.154, 9.849, 22.855], [-40.001, 9.849, 22.855], [-35.789, 6.829, 22.855], [-31.577, 6.829, 22.855], [-27.366, 6.829, 22.855], [-23.154, 6.829, 22.855], [-40.001, 6.829, 22.855]]}, "notes_on_the_results": {"warnings": ["The film lies on a reconstruction that, when bare, is 0.17 J/m² above the other. The work to part assumes that the face has time to rebuild as it's bared, and would be 4.23 J/m² if it hadn't. A film that is laid cold may stay on the lower reconstruction, where it takes 3.94 J/m² to part.", "The face's reconstructions come from short searches, so the film or the bare face may prefer yet another."], "why_null": "work_to_part_by_PET_MAD_J_per_m2 and given_back_as_sides_relax_J_per_m2 weren't calculated for the slabs that give the work to part."}, "run_times": ["search of a film's placings with PET-MAD (188 atoms): 112 s on 16 vCPUs (AMD EPYC).", "r²SCAN+rVV10 relaxation of a slab, 5 runs (80 to 188 atoms): 51 to 1,105 s each on 16 vCPUs (AMD EPYC, Intel Xeon).", "r²SCAN+rVV10 single point of a bare slab, 2 runs (108 atoms): 61 to 97 s each on 16 vCPUs (Intel Xeon).", "r²SCAN+rVV10 single point of a bare film in the DFT code, 2 runs (80 atoms): 35 to 59 s each on 16 vCPUs (Intel Xeon).", "r²SCAN+rVV10 single point of a joined cell, 2 runs (188 atoms): 131 to 318 s each on 16 vCPUs (Intel Xeon).", "search of a film's placings with PET-MAD (188 atoms): 137 s on 16 vCPUs (AMD EPYC).", "r²SCAN+rVV10 relaxation of a joined cell (188 atoms): 451 s on 16 vCPUs (Intel Xeon).", "r²SCAN+rVV10 relaxation of a bare slab, 2 runs (108 atoms): 113 to 1,090 s each on 16 vCPUs (Intel Xeon).", "r²SCAN+rVV10 relaxation of a bare film in the DFT code, 2 runs (80 atoms): 68 to 1,059 s each on 16 vCPUs (AMD EPYC, Intel Xeon)."]}